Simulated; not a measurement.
{"formula": "Sc2GeTe4", "space_group": "C2/m", "property": "point defect", "of": {"defect": "interstitial Sc"}, "method": {"name": "r²SCAN+rVV10 supercell at one k-point, searched from several starting structures in PBEsol, corrected for its size, and set against HSE06's band edges", "program": "VASP 6.6.1, with our DFT code for the band edges and the permittivity, and pydefect 0.10.1 for the correction"}, "notes": ["Charges from +3 to +1 were calculated, in a supercell of 56 atoms whose images lie 11.0 Å apart. There, at one mean-value k-point, away from Γ, VASP relaxed seven defect structures with PBEsol, and then, with r²SCAN+rVV10, the best at each charge that the defect held. A relaxation stops, often at its first step in the second functional, once it is predicted to gain under 4 meV more in the first or 8 meV in the second, and that gain is counted. One that runs out of steps may have up to 50 meV left. The size correction (after Kumagai and Oba) uses a static permittivity of 24 to 72 by axis.", "Where Sc has a partly filled d or f shell, its levels are less sure, since r²SCAN misplaces such a shell.", "Each charge's spin was chosen at a k-point that splits degenerate levels, and in PBEsol unless another came close there, so a higher one may be the true one. Only its likeliest places were calculated, so a lower one may have been missed. Only the nearest neighbours are listed, so longer bonds may be left out.", "The remaining notes are on the crystal's structure and ground state.", "With spin–orbit coupling a gap in r²SCAN+rVV10 is usually too narrow, so it needn't be nearer the real one than the gap without."], "caution": "Some of these results are doubtful; see the notes after them.", "values": {"host_band_gap_eV": 0.8, "stable_charges": [3, 2, 1], "further_charges_may_be_stable": true, "transition_levels": [{"charges": "+3/+2", "above_valence_band_eV": 0.51, "below_conduction_band_eV": 0.29}, {"charges": "+2/+1", "above_valence_band_eV": null, "below_conduction_band_eV": null}], "formation_energy_with_fermi_level_at_valence_band_top_eV": {"+3": 0.16, "+2": 0.67, "+1": null}, "formation_energy_with_fermi_level_in_mid_gap_eV": 1.36, "growth_for_these_energies": {"favours_the_defect": "most", "chemical_potentials_from_elements_at_0_K_eV": {"Sc": -3.4}, "in_equilibrium_with": ["the phases into which the crystal would decompose, in its place", "elemental Ge", "solid GeTe from Alexandria", "solid Sc₂Te₃ from the Materials Project"]}, "opposite_growth": {"chemical_potentials_from_elements_at_0_K_eV": {"Sc": -3.6}, "in_equilibrium_with": ["the phases into which the crystal would decompose, in its place", "elemental Te", "solid Sc₂Te₃ from the Materials Project"], "adds_to_formation_energy_eV": 0.21}, "unpaired_electrons": {"+3": 0, "+2": 1}, "capture_of_a_carrier": {"charge_before": 2, "captures": "hole", "zero_phonon_line_eV": 0.51, "relaxation_energy_eV": 0.14, "mean_phonon_energy_meV": 22, "huang_rhys_factor": 6.2, "classical_barrier_to_nonradiative_capture_eV": 0.25, "emission_peak_if_radiative_eV": 0.37, "emission_width_at_300_K_eV": 0.2}}, "structure": {"cell": {"a": 15.418, "b": 4.139, "c": 7.21, "beta": 116.27}, "sites": [["Sc", "4i", 0.2596, 0, 0.2782], ["Ge", "2a", 0, 0, 0], ["Te", "4i", 0.1211, 0, 0.4554], ["Te", "4i", 0.3653, 0, 0.0242]], "relaxed_in": "r²SCAN+rVV10", "starting_structure": "a calculated one from the Alexandria database"}, "ground_state": {"method": "r²SCAN+rVV10", "program": "our DFT code", "energy_above_hull_meV_per_atom": 52, "magnetic_order": "none"}, "notes_on_the_results": {"notes": ["Aligned by the mean electrostatic potential, HSE06's valence-band top lies 0.12 eV below r²SCAN+rVV10's, and its conduction-band bottom 0.21 eV above r²SCAN+rVV10's, whose gap is 0.47 eV with the supercell's settings. These values leave out spin–orbit coupling, which narrows the ground state's gap by 0.12 eV. Unless it is said below, a deep level stays put while those edges move, so its depth changes by that edge's shift.", "The level (+2/+1) isn't given: a further electron may well be held like the one before it, but this method can't show how deeply. It isn't known whether the defect can turn negative.", "At a charge of +3, it has 6 Te at 2.90 to 3.02 Å and 2 Sc at 3.52 Å. At a charge of +2, with one unpaired electron and 72% of the atoms' spin on three Sc, it has 6 Te at 2.92 to 3.04 Å and 2 Sc at 3.42 Å.", "These energies put the crystal 52 meV per atom above its competing phases of other formulas, so it is taken as level with them, which narrows the chemical potentials' range or fixes them. From its element at 0 K, whatever else that would form, it costs 3.40 eV less.", "At a charge of +2 the defect can capture a hole from the valence-band top, which frees 0.51 eV. The atoms then move, by 1.7 amu^½ Å in mass-weighted distance, and give 0.14 eV to phonons, so the emission peaks at 0.37 eV. Of that relaxation, 0.06 eV is the correction for the cell's size, mostly for the ions' polarisation beyond it. The motion and its forces are only those within the cell. By the forces that set off that motion, the phonons' mean energy is 22 meV, and so the Huang–Rhys factor is 6.2. That makes the band 0.13 eV wide at half its height in the cold, and 0.20 eV at 300 K. The two states' parabolas cross 0.25 eV up, which is the classical barrier to capture without light. Any error in HSE06's gap passes into these energies. Stiff modes rule the phonons' mean energy, so the Huang–Rhys factor is a lower bound. In our tests in GaN, this method's emission peaks were 0.15 to 0.9 eV too low.", "These further numbers aren't settled. By r²SCAN+rVV10's own states, at +3, +2 and +1, (+2/+1) lies 0.44 eV inside the conduction band. A carrier in a wide orbital is counted from its band edge there, and moves with it from r²SCAN to HSE06. The energy of so spread an electron depends on the cell. At its one k-point, the perfect crystal's lowest empty level lies 0.41 eV above the conduction-band bottom.", "Whether a charge more negative than +1 is stable isn't known, since that turns on an energy that this method can't give.", "These numbers aren't settled, and are only for information. With the Fermi level at the valence-band top, the formation energy came out at 1.46 eV or less at a charge of +1 and 2.26 eV or less at 0. A bound isn't a run's energy, but that of the next charge with a weakly bound carrier added.", "No growth is in equilibrium with so unstable a crystal. Its own atoms' chemical potentials are on average 0.05 eV higher than those that are used, and one element's may be many times that, which would shift the formation energies, but not the levels.", "The remaining notes are on the crystal's structure and ground state.", "In r²SCAN+rVV10, a gap as narrow as this crystal's is often half the real one, or less."], "on_the_method": {"known_error": "This sort of defect wasn't checked systematically, but donors' levels deeper than 0.1 eV were 0.4 eV from measured ones on average, and anion vacancies' 0.6 eV; formation energies were 0.5 eV off for Schottky and Frenkel pairs, nearly all in halides, and a like calculation of neutral oxygen vacancies was 0.8 eV off."}}, "run_times": {"this_property": ["Our DFT code, r²SCAN single point, 2 runs (7 atoms): 8 s (48 k-points) and 14 s (200 k-points) on 4 vCPUs.", "Our DFT code, r²SCAN single point with band energies, 3 runs (7 atoms, 135 k-points): from 15 s (bands at 205 k-points) to 39 s (bands at 52 k-points) on 4 vCPUs, summing to 74 s.", "Our DFT code, HSE06 single point with band energies (7 atoms, 80 k-points, bands at 5 k-points): 1.9 min on 16 vCPUs (AMD EPYC).", "Our DFT code, r²SCAN single point with band energies (7 atoms, 108 k-points, bands at 4 k-points): 11 s on 4 vCPUs (AMD EPYC).", "Our DFT code, r²SCAN DFPT Γ-point phonons, permittivity and Born charges with their ground state (7 atoms, 135 k-points, 525-point k-mesh for the density and further k-points of its own for the field's response): 1.7 min on 16 vCPUs (Intel Xeon).", "pydefect, finite-size charge corrections, 13 runs: 2 to 4 s each on 4 vCPUs (AMD EPYC), summing to 35 s.", "Its runs, timed or not, include those on the perfect crystal, and any on an element, but not those behind its hull of competing phases."]}}